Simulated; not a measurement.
{"material": "amorphous Si₀.₆Ga₀.₄O₁.₈ on 4H-SiC", "family": "amorphous insulators on GaN and silicon carbide", "design": {"channel": "4H-SiC", "host": "Si", "guest": "Ga", "share": 0.4, "nitrogen": 0}, "what": "one cell of amorphous Si₀.₆Ga₀.₄O₁.₈", "formula": "Ga16O72Si24", "method": "Quenched from the melt with the learned potential PET-MAD, which also gave the vibrations, and relaxed with its cell in r²SCAN (our DFT code). The gap with vibrations is from one snapshot, so its difference from the gap at rest is noisy. A gap is at Γ. It passes over one filled level for every 20 anions, and up to as many empty ones that are spread over fewer than ten atoms. The optical permittivity is from r²SCAN in VASP.", "check_against_measurements": {"summary": "Barriers for holes were compared with 18 photoemission values from three groups, mostly of simple oxides on GaN. A change of insulator within one group's values was 0.63 eV off, against 1.03 eV for predicting no change, but among the metal oxides alone it was hardly better than predicting no change. Barriers for electrons failed the same check (1.6 eV off, no better than no change), and oxynitrides, the interface's own dipole and the other properties are unchecked.", "properties": {"barrier for holes": {"bar": "missed, with an error in a change of 0.63 eV, where 0.5 was allowed and predicting no change gives 1.03", "least_change_taken_as_resolved": "0.65 eV"}}, "failed": {"barrier for electrons": "an error in a change of 1.63 eV, against a bar of 0.50 and 1.60 for predicting no change"}}, "known_limit": "Against 12 measured cases on GaN and SiC, ten of this method's conduction edges were within about 0.8 eV, as often high as low. MgO's was about 3 eV too low, and that of an oxide of Al and Ti 1.5 eV too high. So a change in the barrier for electrons between insulators was no better than predicting none.", "caveats": ["By our own rule, a cell is partly crystallised if its cations' strongest Bragg peak is over half a perfect crystal's. Glassy ones have 0.15 to 0.4 of it, and some lie between.", "The hybrid's gaps of these glasses can miss those of real films by about 2 eV either way. Silica's is 9.9 eV against a measured 8.9 (Afanas'ev and Stesmans, 2000), and MgO's barriers on GaN are 2.3 eV for holes and 0.1 for electrons, against a measured 1.2 and 2.8 (Supardan and colleagues, 2019)."], "quench_ps": 14.1, "partly_crystallised": false, "density_g_cm3": 3.014, "optical_permittivity_zz": 2.42, "gap_ev": {"r2scan": 3.74, "hse06": 4.942, "dielectric_dependent_pbe0": 7.421, "dielectric_dependent_pbe0_with_vibrations": 7.961}, "cations": {"Ga": {"anions_around": 4.125, "median_bond_angstrom": 1.855}, "Si": {"anions_around": 4.0, "median_bond_angstrom": 1.617}}, "largest_force_left_ev_angstrom": 0.032, "structure_from_learned_potential": {"lattice_angstrom": [[11.777, 0.0, 0.0], [0.0, 11.777, 0.0], [0.0, 0.0, 11.777]], "sites_fractional": [["O", 0.5297, 0.6554, 0.875], ["O", 0.8977, 0.1397, 0.0833], ["O", 0.7411, 0.2706, 0.0014], ["Si", 0.9366, 0.6737, 0.2101], ["Ga", 0.1821, 0.09, 0.4735], ["O", 0.2642, 0.7461, 0.5642], ["O", 0.9779, 0.0068, 0.8689], ["Si", 0.2689, 0.437, 0.1612], ["Ga", 0.5023, 0.6234, 0.5398], ["O", 0.0426, 0.1645, 0.4544], ["Ga", 0.7241, 0.2206, 0.8569], ["O", 0.1774, 0.3362, 0.1192], ["O", 0.1446, 0.5962, 0.4289], ["Ga", 0.8482, 0.9803, 0.959], ["Ga", 0.2046, 0.2286, 0.232], ["Ga", 0.3355, 0.4023, 0.9167], ["Si", 0.7523, 0.9726, 0.2202], ["O", 0.6756, 0.2739, 0.2863], ["Si", 0.7502, 0.7592, 0.3705], ["O", 0.1865, 0.3763, 0.8751], ["O", 0.6746, 0.7212, 0.7132], ["O", 0.8772, 0.2744, 0.3891], ["Si", 0.3889, 0.789, 0.6083], ["Si", 0.2605, 0.8881, 0.3243], ["O", 0.0315, 0.5049, 0.7402], ["O", 0.3581, 0.9716, 0.987], ["O", 0.2097, 0.8963, 0.1971], ["Ga", 0.9238, 0.2302, 0.6754], ["O", 0.962, 0.327, 0.9826], ["O", 0.015, 0.963, 0.1272], ["O", 0.8816, 0.6537, 0.6586], ["O", 0.8726, 0.0422, 0.2839], ["O", 0.8595, 0.3438, 0.1796], ["O", 0.8371, 0.8732, 0.6905], ["O", 0.0474, 0.7465, 0.1755], ["Si", 0.6277, 0.1501, 0.3195], ["Si", 0.5172, 0.9646, 0.7412], ["O", 0.8949, 0.6142, 0.8807], ["O", 0.3997, 0.3183, 0.5004], ["O", 0.3459, 0.4696, 0.057], ["O", 0.9101, 0.8265, 0.948], ["Ga", 0.108, 0.2959, 0.9798], ["O", 0.1803, 0.9458, 0.4203], ["O", 0.9795, 0.3401, 0.5753], ["O", 0.384, 0.2731, 0.7191], ["O", 0.3314, 0.143, 0.1623], ["Si", 0.1039, 0.8579, 0.1205], ["Si", 0.2626, 0.6656, 0.4504], ["O", 0.6951, 0.1066, 0.4297], ["O", 0.1417, 0.8379, 0.9904], ["Si", 0.4615, 0.2096, 0.811], ["O", 0.7145, 0.7384, 0.9412], ["O", 0.6178, 0.5325, 0.5136], ["O", 0.1678, 0.1493, 0.9664], ["O", 0.3777, 0.964, 0.3124], ["Ga", 0.4084, 0.4198, 0.3894], ["Ga", 0.3201, 0.115, 0.0051], ["O", 0.1945, 0.5329, 0.2247], ["Ga", 0.848, 0.1153, 0.442], ["O", 0.3209, 0.3641, 0.268], ["O", 0.3658, 0.5686, 0.4591], ["Si", 0.9715, 0.0785, 0.1831], ["O", 0.4302, 0.6709, 0.6808], ["O", 0.8654, 0.0985, 0.5978], ["O", 0.0627, 0.2179, 0.7529], ["O", 0.4063, 0.9033, 0.6787], ["O", 0.2148, 0.3706, 0.6124], ["O", 0.6536, 0.0665, 0.2136], ["O", 0.1765, 0.9498, 0.8011], ["O", 0.5343, 0.4708, 0.3178], ["Si", 0.9707, 0.6227, 0.7622], ["Si", 0.3145, 0.2776, 0.5998], ["Si", 0.6422, 0.5296, 0.3768], ["Si", 0.7901, 0.7539, 0.6412], ["O", 0.7857, 0.9361, 0.0958], ["O", 0.0665, 0.1604, 0.2293], ["Ga", 0.2768, 0.8751, 0.9035], ["Si", 0.7913, 0.3437, 0.2967], ["O", 0.0568, 0.729, 0.7739], ["Ga", 0.117, 0.3814, 0.7283], ["O", 0.0804, 0.3847, 0.368], ["Ga", 0.7665, 0.0097, 0.6964], ["O", 0.3184, 0.7346, 0.8594], ["O", 0.6603, 0.6608, 0.3358], ["O", 0.8116, 0.2846, 0.7533], ["Ga", 0.0426, 0.857, 0.8539], ["Si", 0.3776, 0.098, 0.2883], ["O", 0.3736, 0.5087, 0.817], ["Si", 0.0991, 0.5186, 0.3243], ["O", 0.7573, 0.0584, 0.8515], ["O", 0.5652, 0.8736, 0.8341], ["O", 0.9818, 0.5552, 0.2655], ["O", 0.4803, 0.7736, 0.5071], ["O", 0.8729, 0.734, 0.3145], ["O", 0.7593, 0.7682, 0.5065], ["O", 0.2833, 0.7547, 0.3473], ["Si", 0.4058, 0.6395, 0.8194], ["O", 0.2697, 0.1572, 0.3564], ["O", 0.7141, 0.8782, 0.3109], ["O", 0.4575, 0.0731, 0.8015], ["Si", 0.6235, 0.748, 0.8398], ["Si", 0.0071, 0.2993, 0.4499], ["Ga", 0.1067, 0.0878, 0.8315], ["O", 0.2627, 0.149, 0.5871], ["O", 0.8579, 0.6589, 0.0985], ["O", 0.3908, 0.2433, 0.9321], ["Si", 0.8446, 0.7057, 0.9683], ["O", 0.4918, 0.1574, 0.3294], ["O", 0.617, 0.0031, 0.6574], ["O", 0.5837, 0.2606, 0.8148], ["O", 0.7622, 0.4656, 0.3487], ["Si", 0.862, 0.2758, 0.0587]]}, "structure_after_r2scan": {"lattice_angstrom": [[12.139, 0.018, -0.099], [0.018, 11.524, 0.116], [-0.099, 0.116, 11.588]], "sites_fractional": [["O", 0.5293, 0.6552, 0.8834], ["O", 0.8993, 0.148, 0.0832], ["O", 0.7517, 0.2882, 0.9953], ["Si", 0.9367, 0.6744, 0.2194], ["Ga", 0.1912, 0.0873, 0.4804], ["O", 0.2747, 0.7462, 0.5636], ["O", 0.9764, 0.0066, 0.8661], ["Si", 0.263, 0.4411, 0.1601], ["Ga", 0.5078, 0.6251, 0.5407], ["O", 0.0559, 0.1599, 0.4627], ["Ga", 0.7226, 0.2312, 0.8544], ["O", 0.1767, 0.3353, 0.1187], ["O", 0.157, 0.5891, 0.4331], ["Ga", 0.85, 0.9793, 0.9532], ["Ga", 0.1978, 0.2242, 0.234], ["Ga", 0.3311, 0.402, 0.9142], ["Si", 0.7504, 0.9746, 0.2132], ["O", 0.6841, 0.2737, 0.2781], ["Si", 0.7475, 0.7586, 0.3691], ["O", 0.1876, 0.3765, 0.8677], ["O", 0.6714, 0.7129, 0.7151], ["O", 0.883, 0.2659, 0.3855], ["Si", 0.3958, 0.7926, 0.6063], ["Si", 0.2636, 0.8884, 0.3237], ["O", 0.025, 0.4982, 0.7376], ["O", 0.3494, 0.9673, 0.9847], ["O", 0.2039, 0.9028, 0.1982], ["Ga", 0.9173, 0.2361, 0.6728], ["O", 0.9679, 0.3382, 0.9826], ["O", 0.0103, 0.9633, 0.124], ["O", 0.8742, 0.6504, 0.6604], ["O", 0.8677, 0.0413, 0.2812], ["O", 0.8635, 0.3552, 0.1796], ["O", 0.8253, 0.8721, 0.6967], ["O", 0.0447, 0.7484, 0.1863], ["Si", 0.6255, 0.1517, 0.3088], ["Si", 0.5212, 0.9675, 0.7428], ["O", 0.8964, 0.6054, 0.8845], ["O", 0.4, 0.3135, 0.5012], ["O", 0.3334, 0.4769, 0.0524], ["O", 0.908, 0.8221, 0.9469], ["Ga", 0.108, 0.3003, 0.9755], ["O", 0.1921, 0.9417, 0.4261], ["O", 0.9806, 0.3419, 0.5701], ["O", 0.3884, 0.2782, 0.7229], ["O", 0.3228, 0.145, 0.1605], ["Si", 0.1004, 0.8585, 0.1238], ["Si", 0.2707, 0.6624, 0.4507], ["O", 0.687, 0.1029, 0.4239], ["O", 0.1366, 0.8325, 0.9928], ["Si", 0.4641, 0.2138, 0.8187], ["O", 0.7182, 0.7278, 0.9431], ["O", 0.6216, 0.5338, 0.5197], ["O", 0.165, 0.1491, 0.9643], ["O", 0.3778, 0.9646, 0.3103], ["Ga", 0.4126, 0.4189, 0.3884], ["Ga", 0.3139, 0.1135, 0.003], ["O", 0.184, 0.5352, 0.2191], ["Ga", 0.834, 0.1122, 0.4388], ["O", 0.3209, 0.3723, 0.2687], ["O", 0.3744, 0.5674, 0.4601], ["Si", 0.9683, 0.0788, 0.1839], ["O", 0.4388, 0.6737, 0.6828], ["O", 0.86, 0.0993, 0.5944], ["O", 0.0533, 0.2204, 0.7524], ["O", 0.4122, 0.9077, 0.6789], ["O", 0.2172, 0.3689, 0.6093], ["O", 0.6533, 0.0694, 0.2014], ["O", 0.1688, 0.9465, 0.7984], ["O", 0.5406, 0.4631, 0.3232], ["Si", 0.9654, 0.6172, 0.7625], ["Si", 0.3176, 0.2766, 0.6028], ["Si", 0.6449, 0.5254, 0.3817], ["Si", 0.7828, 0.7511, 0.6441], ["O", 0.787, 0.9371, 0.0901], ["O", 0.0643, 0.155, 0.2352], ["Ga", 0.268, 0.87, 0.9026], ["Si", 0.7957, 0.3445, 0.2963], ["O", 0.0496, 0.7251, 0.7728], ["Ga", 0.115, 0.3787, 0.7184], ["O", 0.0856, 0.3771, 0.3656], ["Ga", 0.7608, 0.0143, 0.6952], ["O", 0.3204, 0.7322, 0.8585], ["O", 0.6626, 0.6576, 0.3323], ["O", 0.7986, 0.2875, 0.7364], ["Ga", 0.0379, 0.8534, 0.8546], ["Si", 0.3773, 0.1023, 0.2863], ["O", 0.3805, 0.5062, 0.8142], ["Si", 0.1023, 0.5164, 0.328], ["O", 0.7594, 0.0653, 0.8501], ["O", 0.5732, 0.8732, 0.8356], ["O", 0.9822, 0.5564, 0.2832], ["O", 0.4832, 0.7785, 0.5041], ["O", 0.8692, 0.7374, 0.3185], ["O", 0.7525, 0.7697, 0.5072], ["O", 0.2865, 0.751, 0.342], ["Si", 0.4102, 0.6396, 0.8215], ["O", 0.2744, 0.1595, 0.3594], ["O", 0.7105, 0.8793, 0.3057], ["O", 0.4657, 0.0748, 0.8087], ["Si", 0.6251, 0.7426, 0.8434], ["Si", 0.0121, 0.2912, 0.4482], ["Ga", 0.1024, 0.087, 0.8297], ["O", 0.2693, 0.1442, 0.5981], ["O", 0.8629, 0.6535, 0.1043], ["O", 0.3885, 0.2432, 0.9366], ["Si", 0.846, 0.6984, 0.9705], ["O", 0.4931, 0.1625, 0.3148], ["O", 0.615, 0.0105, 0.6563], ["O", 0.581, 0.269, 0.8307], ["O", 0.7632, 0.4615, 0.359], ["Si", 0.8684, 0.2877, 0.0566]]}, "run_times": ["r²SCAN and HSE06 on the channel's crystal in our DFT code (8 atoms): 8 s on 16 vCPUs (Intel Xeon).", "melt, quench and vibrations of the glass with PET-MAD, 6 runs (112 atoms): 2,393 to 4,398 s each on 4 vCPUs (AMD EPYC).", "r²SCAN relaxation of the glass in our DFT code, 6 runs (112 atoms): 117 to 2,294 s each on 16 vCPUs (AMD EPYC, Intel Xeon).", "levels of the glass in our DFT code, once with HSE06 and twice with dielectric-dependent PBE0, 6 runs (112 atoms): 257 to 358 s each on 16 vCPUs (AMD EPYC).", "melt and quench of the insulator on the channel with PET-MAD, 10 runs (292 atoms): 528 to 5,545 s each on 16 vCPUs (AMD EPYC, Intel Xeon).", "r²SCAN relaxation of the stack in our DFT code, 10 runs (388 atoms): 215 to 471 s each on 16 vCPUs (Intel Xeon)."]}